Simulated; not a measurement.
{"formula": "KCoTaS3", "space_group": "P2_1/m", "property": "band gap", "method": {"name": "HSE06, without phonons or spin–orbit coupling", "program": "dft", "known_error": "In our tests on 44 magnetic insulators of 3d metals, HSE06 missed the measured gap, mostly an edge of absorption, by 0.7 eV on average, and was usually too wide."}, "notes": ["The least direct gap is taken within one spin.", "HSE06's band edges were sought on its k-mesh, at points where the ground state's bands lie at or near their edges, and where its own levels pointed to a narrower gap. So a place that symmetry doesn't fix is usually taken from those bands, and is only rough.", "HSE06 can open a false gap in a magnetic chalcogenide, pnictide or intermetallic compound of V, Cr, Fe, Co or Ni that is really a metal, or make a real gap far too wide: in one of our tests three times the measured one.", "HSE06 with spin–orbit coupling isn't set up here for magnets.", "Spin–orbit coupling, which is left out, may change this gap.", "Coordinates of k are in the reciprocal axes of the conventional cell.", "The remaining notes are on the crystal's structure and ground state.", "Without a U, r²SCAN can turn an insulating sulfide or selenide with moments into a metal, as r²SCAN did GaV₄S₈ in our tests, though most such metals had no gap in HSE06 either.", "r²SCAN can give a metal moments that are too large, or that the real one lacks, and can choose the wrong order.", "r²SCAN puts the magnetic metals Cr, Fe and Co too low in energy beside many of their compounds, so this crystal's energy above the hull may be too high."], "caution": "The crystal's structure or ground state is in some doubt; see the notes after the results.", "structure": {"cell": {"a": 8.371, "b": 3.515, "c": 9.143, "beta": 114.48}, "sites": [["K", "2e", 0.2371, 0.25, 0.2568], ["Co", "2e", 0.085, 0.25, 0.6055], ["Ta", "2e", 0.6995, 0.25, 0.173], ["S", "2e", 0.1116, 0.25, 0.8598], ["S", "2e", 0.5327, 0.25, 0.8623], ["S", "2e", 0.7805, 0.25, 0.4565]], "relaxed_in": "r²SCAN", "starting_structure": "a calculated one from the Alexandria database"}, "values": {"band_gap_eV": 0.07, "gap_type": "between opposite spins", "valence_top_at": "near k = (0.5, 0.18, −0.47)", "conduction_bottom_at": "zone-boundary point k = (0, 0, 0.5)", "least_direct_gap_eV": 0.91, "least_direct_gap_at": "near k = (0.49, 0.15, −0.48)", "band_gap_with_spin_orbit_eV": null}, "ground_state": {"method": "r²SCAN", "program": "dft", "energy_above_hull_meV_per_atom": 18, "band_gap_eV": 0.0, "band_gap_with_spin_orbit_eV": 0.0, "magnetic_order": "ferromagnetic", "kind_of_order_is_decided_in_this_method": false}, "notes_on_the_results": {"notes": ["The valence top is in the minority spin, and the conduction bottom in the other.", "The remaining notes are on the crystal's structure and ground state.", "The magnetic order is undecided, since the lowest states are too close to rank with confidence."]}, "run_times": {"this_property": ["HSE06 single point with band energies, 4 runs (12 atoms, 72 k-points, spin-polarised): from 75 s (bands at 5 k-points) to 2.4 min (bands at 14 k-points) on 16 vCPUs (Intel Xeon), summing to 7.0 min.", "PBEsol+U single point, 2 runs (12 atoms, 12 k-points, spin-polarised): 4 to 7 s each on 4 vCPUs.", "PBEsol+U search for the lowest filling of the orbitals (12 atoms, 12 k-points, spin-polarised, light settings): 37 s on 4 vCPUs (Intel Xeon).", "Together these used 1.9 vCPU-hours."]}}